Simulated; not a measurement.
{"formula": "YbSb2S4", "space_group": "Pnma", "property": "relaxed structure and formation energy", "method": {"name": "r²SCAN", "program": "dft", "known_error": "On layered and molecular crystals in our tests, it missed measured formation enthalpies by 0.09 eV per atom on average, and without dispersion forces made volumes 4% too large. Its competing phases and elements may have used any of our builds. Put on one zero, their energies agreed within 0.13 meV per atom in nine of ten, but about one magnetic run in fifty ended in another state."}, "notes": ["The values with spin–orbit coupling rest on a further run, with no atom moved and the spins started along c. All the others leave it out.", "The hull is built from a list of measured and predicted phases of these elements, in the same method. Most of those were relaxed by a learned potential and then loosely by DFT, which in a few left the potential's cell as it was.", "The states at the Fermi level are averaged over about 0.1 eV.", "A label such as Sb1 counts that element's sites, in the structure's order.", "The formation energy is relative to fcc Yb, rhombohedral Sb and orthorhombic S₈.", "Our list of phases has no other structure of this formula, so none was compared.", "r²SCAN binds trivalent Yb too weakly, by about 0.6 eV for each Yb atom beyond its usual error, and divalent YbCl₂ by 0.4, in our tests against measurement. It also puts Yb's filled 4f levels too high, which narrows the gap of a compound of divalent Yb or closes it."], "caution": "Some of these results are doubtful; see the notes after them.", "values": {"formation_energy_eV_per_atom": -0.871, "energy_above_hull_meV_per_atom": 64, "cohesive_energy_eV_per_atom": 3.58, "band_gap_eV": 0.0, "states_at_fermi_level_per_eV_per_atom": 0.72, "unenhanced_sommerfeld_coefficient_mJ_per_K2_per_mol_of_atoms": 1.7, "density_g_per_cm3": 5.34, "volume_Å3_per_atom": 24.22, "magnetic_order": "antiferromagnetic", "kind_of_order_is_decided_in_this_method": false, "net_moment_μB_per_formula_unit": 0.0, "formation_energy_with_spin_orbit_eV_per_atom": -0.874, "band_gap_with_spin_orbit_eV": 0.0, "states_at_fermi_level_with_spin_orbit_per_eV_per_atom": 0.76, "dimensions_of_bonding": 2, "is_polar": false, "nearest_neighbours_Å": {"Sb–S": 2.43, "Yb–S": 2.8}, "neighbours": {"Yb": "7 S (2 at 2.80, 4 at 2.83 and 1 at 3.02 Å)", "Sb1": "4 S (1 at 2.43, 1 at 2.48 and 2 at 3.20 Å, the nearest two 84° apart) [SbS₄, all to one side, with angles of 71, 82, 84 and 141°; 2 more S at 3.39 Å]", "Sb2": "4 S (1 at 2.45, 2 at 2.53 and 1 at 3.24 Å) [SbS₃ trigonal pyramid; 2 more S at 3.35 Å]", "S1": "2 Sb at 2.48 and 3.24 Å and 2 Yb at 2.83 Å", "S2": "1 Sb at 2.45 Å and 2 Yb at 2.80 Å", "S3": "3 Sb (1 at 2.43 and 2 at 3.20 Å) and 2 Yb at 2.83 Å", "S4": "2 Sb at 2.53 Å (94° apart) and 1 Yb at 3.02 Å"}, "shortest_distances_of_other_pairs_Å": {"Yb–Sb": 3.69, "Yb–Yb": 3.72, "Sb–Sb": 3.72}, "lowest_mixture_of_other_formulas": [{"formula": "Sb2S3", "space_group": "Pnma", "share_of_atoms": 0.625, "formation_energy_eV_per_atom": -0.304, "structure_is_from": "the Materials Project"}, {"formula": "Yb8S11", "space_group": "Cmcm", "share_of_atoms": 0.339, "formation_energy_eV_per_atom": -2.197, "structure_is_by_analogy": true}, {"formula": "Sb", "share_of_atoms": 0.036}], "energy_above_that_mixture_meV_per_atom": 64}, "structure": {"cell": {"a": 12.37, "b": 3.718, "c": 14.744}, "sites": [["Yb", "4c", 0.224, 0.25, 0.1492], ["Sb", "4c", 0.3588, 0.25, 0.4447], ["Sb", "4c", 0.4498, 0.25, 0.8748], ["S", "4c", 0.1838, 0.25, 0.5267], ["S", "4c", 0.2785, 0.25, 0.7909], ["S", "4c", 0.4366, 0.25, 0.5959], ["S", "4c", 0.4564, 0.25, 0.2116]], "relaxed_in": "r²SCAN", "before_relaxation": {"source": "a calculated one from the Materials Project", "space_group": "Pnma", "cell": {"a": 11.543, "b": 3.955, "c": 14.246}, "sites": [["Yb", "4c", 0.2349, 0.25, 0.151], ["Sb", "4c", 0.3855, 0.25, 0.411], ["Sb", "4c", 0.4323, 0.25, 0.8903], ["S", "4c", 0.1875, 0.25, 0.5132], ["S", "4c", 0.2461, 0.25, 0.7983], ["S", "4c", 0.4443, 0.25, 0.5901], ["S", "4c", 0.4821, 0.25, 0.2087]]}}, "notes_on_the_results": {"notes": ["DFT reaches this structure both by itself and after a learned potential has taken the relaxation's first steps. No distortion of lower symmetry was looked for, except any that an order of spins or orbitals brings, so the crystal may be unstable against one.", "The crystal's relaxation moved far from the starting structure.", "Through its 7 S, Yb shares faces with 2 Yb, edges with 5 Sb, and corners with 4 Sb. Through its 4 S, Sb1 shares edges with 3 Yb and 2 Sb, and corners with 2 Yb and 3 Sb (Sb–S–Sb 71 to 177°). Through its 4 S, Sb2 shares edges with 2 Yb, and corners with 2 Yb and 3 Sb (Sb–S–Sb 94 to 177°).", "The strongest bonds, judged by their lengths, form layers, and the shortest contact between those is Sb–S at 3.20 Å. The longer bonds between the layers would make it count as three-dimensional if all were about 0.1 Å shorter, so calling it layered says little about how firmly the layers hold.", "The magnetic order is undecided, since the lowest states are too close to rank with confidence. Only some starts reach its moments, and DFT often gives such a metal moments that the real one lacks, so this one's may not be real.", "With an open 4f shell on Yb, the crystal may really have a gap: in our tests r²SCAN left none in NaYbS₂, to which HSE06 gave 2.2 eV."]}, "run_times": {"relaxation_and_ground_state": ["The learned potential PET-MAD, first guess at the structure, which DFT may not use (28 atoms): 12 s on 4 vCPUs (AMD EPYC).", "r²SCAN single point, 2 runs (28 atoms, spin-polarised): 44 s (20 k-points) and 45 s (12 k-points) on 4 vCPUs (AMD EPYC).", "r²SCAN single point, 24 runs (light settings): from 10 s (28 atoms, 56 k-points) to 67 s (56 atoms, 45 k-points, spin-polarised) on 16 vCPUs (AMD EPYC), summing to 14 min.", "r²SCAN relaxation, 12 runs: from 10 s (28 atoms, 24 k-points, 2 steps) to 8.2 min (28 atoms, 72 k-points, spin-polarised, 11 steps) on 16 vCPUs (AMD EPYC), summing to 29 min.", "r²SCAN single point with band energies (28 atoms, 162 k-points, bands at 124 k-points, spin-polarised): 2.9 min on 16 vCPUs (AMD EPYC).", "r²SCAN single point with density of states (28 atoms, 32 k-points, 256-point k-mesh for the density of states, spin-polarised): 73 s on 16 vCPUs (AMD EPYC).", "r²SCAN+SOC single point with density of states (28 atoms, 32 k-points, 256-point k-mesh for the density of states): 2.1 min on 16 vCPUs (AMD EPYC).", "Together these used 13 vCPU-hours."]}}